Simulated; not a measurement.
{"formula": "Li2MnIrO6", "space_group": "C2", "property": "Bader charges", "method": {"name": "r²SCAN+U (U = 1.7 eV on Mn), with Bader's analysis of the density", "program": "our DFT code", "known_error": "In our tests on over 100 crystals, our DFT code's and VASP's mean charges of an element differed by 0.01 e in the median, and by about 0.3 e at most, in perchlorates, where our DFT code's match a calculation with all the electrons."}, "notes": ["A Bader charge is not an oxidation state: in a salt it's usually smaller, and in an alloy it also counts how the atoms share the space.", "Our own script averages the atoms' charges, and gives any maximum of the density on a bond between two like atoms of a non-metal or metalloid to those atoms.", "The values leave out spin–orbit coupling.", "The remaining notes are on the crystal's structure and ground state.", "The magnetic orders were compared without spin–orbit coupling, which is strong on Ir, and can change which is lowest.", "r²SCAN+U can choose the wrong magnetic order, or give one to a crystal that really has none."], "caution": "The crystal's structure or ground state is in some doubt; see the notes after the results.", "values": {"mean_charges_e": {"Li": 0.91, "Mn": 2.0, "Ir": 2.24, "O": -1.01}, "mean_basin_volumes_Å3": {"Li": 3.0, "Mn": 6.6, "Ir": 10.7, "O": 13.4}}, "structure": {"cell": {"a": 4.91, "b": 8.896, "c": 4.927, "beta": 105.62}, "sites": [["Li", "2a", 0, 0, 0], ["Li", "2a", 0, 0.2981, 0], ["Mn", "2b", 0, 0.8169, 0.5], ["Ir", "2b", 0, 0.4917, 0.5], ["O", "4c", 0.2036, 0.6551, 0.7198], ["O", "4c", 0.2413, 0.9593, 0.7288], ["O", "4c", 0.2514, 0.8449, 0.2726]], "relaxed_in": "r²SCAN+U (U = 1.7 eV on Mn)", "starting_structure": "a calculated one from the Open Quantum Materials Database"}, "ground_state": {"method": "r²SCAN+U", "program": "our DFT code", "energy_above_hull_meV_per_atom": 75, "magnetic_order": "antiferromagnetic"}, "notes_on_the_results": {"notes": ["The remaining notes are on the crystal's structure and ground state.", "The crystal has moments on Ir, which has no U, and in our tests on such compounds the gap in r²SCAN+U was typically a third of HSE06's."]}, "run_times": {"this_property": ["Our DFT code, r²SCAN+U single point with Bader charges (20 atoms, 225 k-points, spin-polarised): 59 s on 16 vCPUs (Intel Xeon)."]}}